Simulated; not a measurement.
{"material": "amorphous Ge₂₇Ag₂₀Ga₁₉Se₃₄", "nominal_atomic_percent": {"Ag": 20.0, "Ga": 19.0, "Ge": 27.0, "Se": 34.0}, "how_its_cells_were_made": "The learned potential PET-MAD-S 1.6 cooled 6 melts of about 100 atoms (starting temperature 900 to 1000 K) at 7 to 8 K/ps, under 1 GPa and with its pressure corrected to DFT's, to 45% of their starting temperature, and then to 300 K in a few ps. VASP, in r²SCAN+rVV10 without spin, then relaxed each glass's atoms and volume at 0 K. The melts were cooled under a load, which was chosen to bring six trial glasses near their measured densities. So fast a quench leaves more disorder than a real glass has, and the composition may really crystallise or unmix.", "cell": "Number 6 of 6. One cell's values scatter about the glass's.", "atoms_in_the_cell": {"Ag": 21, "Ga": 19, "Ge": 28, "Se": 35}, "structure": {"method": "A learned potential's quench, last relaxed in r²SCAN+rVV10 by our DFT code.", "cubic_cell_side_angstrom": 13.295, "positions_angstrom": {"Ag": [[12.75, 3.52, 4.6], [5.83, 10.87, 8.58], [1.26, 3.65, 0.42], [1.9, 6.32, 12.75], [8.45, 10.58, 0.64], [5.17, 9.51, 4.12], [5.33, 8.09, 9.03], [5.58, 5.58, 10.61], [11.13, 1.69, 8.29], [0.9, 2.04, 6.53], [6.24, 13.22, 1.34], [11.74, 8.23, 0.29], [10.11, 9.4, 10.49], [9.0, 0.1, 9.66], [4.17, 7.36, 6.5], [3.92, 10.19, 6.61], [8.43, 10.21, 5.41], [8.48, 9.37, 8.16], [7.27, 11.39, 3.05], [0.14, 0.14, 8.5], [7.13, 0.07, 11.94]], "Ga": [[6.28, 9.08, 6.63], [9.27, 12.83, 1.79], [6.82, 3.64, 9.05], [12.08, 9.17, 3.95], [7.59, 5.96, 6.07], [9.03, 9.39, 2.87], [8.16, 11.9, 7.67], [0.37, 8.66, 9.17], [12.28, 5.41, 10.77], [6.36, 0.39, 3.98], [6.07, 7.2, 2.43], [1.75, 2.36, 4.11], [4.98, 3.07, 5.97], [2.0, 10.67, 0.67], [2.78, 10.16, 11.69], [3.46, 1.83, 11.26], [11.23, 6.21, 6.43], [11.44, 13.2, 0.62], [6.39, 0.39, 8.31]], "Ge": [[1.13, 1.51, 12.32], [2.81, 10.27, 2.99], [12.59, 1.59, 10.59], [0.78, 12.55, 6.06], [6.31, 9.48, 11.22], [11.46, 9.59, 8.32], [2.03, 6.85, 5.18], [2.55, 1.11, 8.84], [10.85, 12.01, 8.03], [2.33, 5.77, 2.99], [4.14, 0.89, 5.01], [8.99, 7.16, 9.46], [2.35, 12.55, 4.12], [7.44, 7.96, 4.56], [9.8, 1.57, 3.36], [2.49, 5.0, 9.37], [12.32, 2.34, 0.69], [6.95, 6.16, 8.49], [6.53, 3.26, 1.5], [2.13, 13.15, 0.53], [11.65, 12.44, 5.71], [7.46, 5.58, 12.36], [12.06, 10.85, 11.4], [1.17, 9.04, 4.41], [11.45, 3.46, 12.02], [9.05, 3.58, 12.02], [2.61, 7.49, 8.71], [5.1, 10.78, 1.69]], "Se": [[8.32, 1.8, 0.26], [7.77, 5.54, 1.52], [8.23, 11.07, 11.37], [9.32, 7.12, 11.89], [0.39, 5.83, 1.64], [9.04, 2.77, 9.71], [4.78, 11.45, 11.01], [5.43, 5.25, 5.13], [0.91, 0.48, 2.6], [11.02, 11.35, 3.64], [11.14, 3.48, 2.53], [8.18, 12.84, 5.39], [13.11, 7.54, 11.48], [6.23, 8.92, 0.46], [3.17, 3.31, 7.69], [9.61, 4.82, 5.42], [3.2, 3.54, 2.61], [7.04, 2.35, 6.99], [3.8, 7.0, 1.59], [12.68, 10.94, 0.5], [0.96, 11.01, 10.15], [4.18, 1.14, 0.36], [11.06, 1.54, 5.63], [0.22, 5.51, 6.16], [3.44, 7.9, 11.05], [7.53, 2.62, 3.7], [10.81, 5.73, 8.82], [10.77, 7.68, 2.59], [5.8, 1.73, 10.35], [10.83, 8.58, 6.13], [0.39, 3.92, 9.4], [3.44, 4.37, 11.52], [4.14, 13.03, 7.28], [1.29, 10.19, 6.59], [11.03, 13.12, 11.48]]}}, "density": {"method": "The volume that VASP's r²SCAN+rVV10 gave after the learned potential's quench.", "known_error": "It was about 4% under the measured density in 32 chalcogenide glasses and films.", "g_per_cm3": 5.93}, "thermal_conductivity": {"method": "Calculated by the harmonic theory of Allen and Feldman, in r²SCAN+rVV10 without spin, by our plane-wave PAW DFT code. That relaxed the cell's atoms again at its volume, to 0.003 eV/Å, and found its force constants by perturbation theory, at 420 eV and Γ. They were interpolated to 4×4×4 wavevectors. The long-ranged forces of the Born charges are left out in this cell, where the filled and empty levels at that k-point, which may be a defect's, lie within 0.5 eV, and the levels there are smeared by 0.05 eV. A mode's diffusivity sums its couplings to the others by the heat flux, and we gave that sum's delta function a Gaussian's standard deviation of 0.38 meV, which is four spacings of the lower half of the modes. The modes have Bose–Einstein statistics, and the structure is frozen at every temperature. Anharmonicity, the long free paths of sound waves, any electrons' heat and a film's interfaces are left out.", "known_error": "It usually reads low, and it failed its check on changes. For about 35 chalcogenide glasses and films at room temperature, it gave a median of about 0.75 of the measured value, and 0.6 to 1.15 for eight in ten. Most bulk selenides read about 0.7, as did Ge₂Sb₂Te₅, the best-measured film, while one laboratory's films and two Te-rich glasses mostly read high. It followed the changes among bulk Ge–Ga–Se glasses, but among like tellurides it did worse than assuming none. Other temperatures are unchecked, and many such glasses soften or crystallise below 600 K.", "at_300_k_w_per_m_k": 0.253, "along_x_y_and_z_at_300_k_w_per_m_k": [0.262, 0.242, 0.256], "by_temperature_w_per_m_k": {"100 K": 0.222, "150 K": 0.24, "200 K": 0.248, "250 K": 0.251, "300 K": 0.253, "400 K": 0.256, "500 K": 0.257, "600 K": 0.257}}, "run_times": ["r²SCAN+rVV10 relaxation, perturbation theory and Allen–Feldman sums in our DFT code (103 atoms): 3,134 s on 16 vCPUs (AMD EPYC)."]}